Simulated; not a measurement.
{"formula": "Fe3Ni4Pd", "space_group": "Pmma", "property": "relaxed structure and formation energy", "method": {"name": "r²SCAN", "program": "dft", "known_error": "On magnetic metals in our tests, it missed measured formation enthalpies by 0.08 eV per atom and volumes by 2% on average. Its competing phases and elements may have used any of our builds. Put on one zero, their energies agreed within 0.13 meV per atom in nine of ten, but about one magnetic run in fifty ended in another state."}, "notes": ["A learned potential took the relaxation's first steps, and DFT finished it. No distortion of lower symmetry was looked for, except any that an order of spins or orbitals brings, so the crystal may be unstable against one.", "The hull is built from a list of measured and predicted phases of these elements, in the same method. Most of those were relaxed by a learned potential and then loosely by DFT, which in a few left the potential's cell as it was.", "In our tests the cohesive energies of 22 transition metals missed by 0.4 eV per atom on average, and a compound carries its elements' errors in proportion.", "The states at the Fermi level are averaged over about 0.1 eV.", "A label such as Fe1 counts that element's sites, in the structure's order.", "The formation energy is relative to ferromagnetic bcc Fe, ferromagnetic fcc Ni and fcc Pd (ferromagnetic in r²SCAN, unlike the real metal; the moments lower that metal by about 10 meV per Pd atom).", "Our list of phases has no other structure of this formula, so none was compared.", "r²SCAN puts the magnetic metals Cr, Fe and Co too low in energy beside many of their compounds, so one that has been made can seem unstable, most of all where that element is among its competing phases. In our tests, the formation energies of CoSb, Co₂P, Zr₂Co, HfCo₂, FeGe, FeSi and Cr₃Si lay about 0.1 to 0.2 eV per atom above measured ones, but those of Pt's alloys with Cr or Fe (CrPt₃, FePt, FePt₃ and Fe₃Pt) lay about as far below.", "r²SCAN can give a metal moments that are too large, or that the real one lacks, and can choose the wrong order."], "values": {"formation_energy_eV_per_atom": -0.068, "energy_above_hull_meV_per_atom": 57, "cohesive_energy_eV_per_atom": 4.66, "band_gap_eV": 0.0, "states_at_fermi_level_per_eV_per_atom": 0.46, "unenhanced_sommerfeld_coefficient_mJ_per_K2_per_mol_of_atoms": 1.07, "density_g_per_cm3": 9.07, "volume_Å3_per_atom": 11.64, "magnetic_order": "ferromagnetic", "kind_of_order_is_decided_in_this_method": true, "net_moment_μB_per_formula_unit": 11.98, "dimensions_of_bonding": 3, "is_polar": false, "nearest_neighbours_Å": {"Ni–Ni": 2.47, "Fe–Ni": 2.49, "Ni–Pd": 2.55}, "neighbours": {"Fe1": "8 Ni (4 at 2.52 and 4 at 2.55 Å), 2 Fe at 2.54 Å and 2 Pd at 2.56 Å [cuboctahedron]", "Fe2": "8 Ni (2 at 2.51, 4 at 2.52 and 2 at 2.57 Å) and 4 Fe (2 at 2.54 and 2 at 2.56 Å) [anticuboctahedron]", "Fe3": "8 Ni (2 at 2.49, 4 at 2.55 and 2 at 2.60 Å), 2 Pd at 2.56 Å and 2 Fe at 2.56 Å [anticuboctahedron]", "Ni1": "4 Ni (1 at 2.47, 2 at 2.52 and 1 at 2.65 Å), 6 Fe (4 at 2.52 and 2 at 2.55 Å) and 2 Pd at 2.56 Å [cuboctahedron]", "Ni2": "6 Fe at 2.49 to 2.60 Å, 4 Ni (2 at 2.52, 1 at 2.55 and 1 at 2.57 Å) and 2 Pd at 2.55 Å [anticuboctahedron]", "Pd": "8 Ni (4 at 2.55 and 4 at 2.56 Å) and 4 Fe at 2.56 Å [cuboctahedron]"}, "lowest_mixture_of_other_formulas": [{"formula": "FeNi", "space_group": "P4/mmm", "share_of_atoms": 0.438, "formation_energy_eV_per_atom": -0.105, "structure_is_from": "the Materials Project"}, {"formula": "FeNi3", "space_group": "Pm-3m", "share_of_atoms": 0.375, "formation_energy_eV_per_atom": -0.13, "structure_is_from": "the Materials Project"}, {"formula": "FePd2", "space_group": "I4/mmm", "share_of_atoms": 0.188, "formation_energy_eV_per_atom": -0.161, "structure_is_from": "Alexandria"}], "energy_above_that_mixture_meV_per_atom": 57}, "structure": {"cell": {"a": 8.28, "b": 5.124, "c": 4.389}, "sites": [["Fe", "2a", 0, 0, 0], ["Fe", "2e", 0.25, 0, 0.3359], ["Fe", "2f", 0.25, 0.5, 0.3433], ["Ni", "4h", 0, 0.2413, 0.5], ["Ni", "4k", 0.25, 0.249, 0.8285], ["Pd", "2b", 0, 0.5, 0]], "relaxed_in": "r²SCAN", "before_relaxation": {"source": "a calculated one from the Alexandria database", "space_group": "Pmma", "cell": {"a": 8.313, "b": 5.145, "c": 4.437}, "sites": [["Fe", "2a", 0, 0, 0], ["Fe", "2e", 0.25, 0, 0.3318], ["Fe", "2f", 0.25, 0.5, 0.3446], ["Ni", "4h", 0, 0.2414, 0.5], ["Ni", "4k", 0.25, 0.2459, 0.8279], ["Pd", "2b", 0, 0.5, 0]]}}, "run_times": {"relaxation_and_ground_state": ["The learned potential PET-OMat, first guess at the structure, which DFT may not use (16 atoms): 8 s on 4 vCPUs (Intel Xeon).", "r²SCAN single point, 2 runs (16 atoms): 17 s (180 k-points, light settings) and 24 s (48 k-points, spin-polarised) on 4 vCPUs (Intel Xeon).", "r²SCAN single point, 29 runs (spin-polarised): from 16 s (16 atoms, 180 k-points, light settings) to 1.8 min (32 atoms, 96 k-points, light settings) on 16 vCPUs, summing to 23 min.", "r²SCAN relaxation, 4 runs (spin-polarised): from 48 s (16 atoms, 216 k-points, 4 steps) to 95 s (32 atoms, 108 k-points, 6 steps) on 16 vCPUs, summing to 4.8 min.", "r²SCAN single point with band energies (16 atoms, 448 k-points, bands at 240 k-points, spin-polarised): 73 s on 16 vCPUs (Intel Xeon).", "Together these used 7.9 vCPU-hours."]}}